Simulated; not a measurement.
{"formula": "Sr2ZnRhO6", "space_group": "P2_1/c", "property": "lattice thermal conductivity", "of": {"temperature_K": 300}, "method": {"name": "the phonons' Boltzmann equation with three-phonon, four-phonon and isotope scattering but none by spins, and wave-like tunnelling between branches, on forces from r²SCAN", "program": "The DFT code, phono3py 4.13 and FourPhonon 1.3, with our own scripts for the force constants and the isotopes' scattering", "known_error": "In our test of r²SCAN near 300 K on 7 crystals with such strongly damped phonons, it was typically a factor of 1.4 from the measured value, and mostly too low. None of those was a metal or a magnet, or held hydrogen. Our tests used an earlier version of our scripts."}, "notes": ["The crystal is taken as perfectly ordered, and any mixing of its elements on one kind of site, as in a solid solution, would usually lower the conductivity, and greatly if their masses differ widely.", "The conductivity is a mean over directions, for the perfect lattice as it is at 0 K, whether or not that survives to this temperature.", "The strongest bonds set the cubic forces' share, which says little of a loosely held atom.", "The carriers' medians are weighted by the heat that each mode carries, and that of the free path needn't be the product of the other two. These medians follow whichever modes still carry the heat, so more scattering can raise them.", "Branches are counted from the lowest at each wavevector.", "The phonons' mesh has 405 wavevectors, and a listed mode's share of the heat is that of all its equivalent wavevectors together. The modes nearest Γ also stand for the longer waves that the mesh misses, so their shares, and those of the lowest frequencies, depend on the mesh.", "Tunnelling between branches is in the conductivity, and is left out of the shares of the heat and of the medians.", "An element's sites are numbered in the order in which the structure lists them.", "The heat capacity and the diffusivity too are the vibrations' alone.", "Wavevectors q are in the reciprocal axes of the conventional cell.", "The remaining notes are on the crystal's structure and ground state.", "r²SCAN can choose the wrong magnetic order, or give one to a crystal that really has none."], "caution": "Some of these results are doubtful; see the notes after them.", "values": {"conductivity_W_per_m_K": 2.3, "conductivity_by_axis_W_per_m_K": {"a": 2.5, "b": 2.3, "c": 2.4}, "principal_conductivities_W_per_m_K": [2.2, 2.3, 2.5], "isotopically_pure_conductivity_W_per_m_K": 2.4, "conductivity_in_100_nm_grains_W_per_m_K": 2.0, "conductivity_by_axis_within_one_100_nm_grain_W_per_m_K": {"a": 2.1, "b": 2.1, "c": 2.0}, "frequency_below_which_heat_is_carried_in_100_nm_grains_cm-1": {"50%": 79, "90%": 505}, "percent_of_heat_by_the_lowest_three_branches_in_100_nm_grains": 51, "lattice_thermal_diffusivity_mm2_per_s": 0.84, "isochoric_heat_capacity_MJ_per_m3_K": 2.8, "heat_carriers": {"median_free_path_nm": 6.8, "median_speed_km_per_s": 2.6, "median_lifetime_ps": 2.9, "percent_of_heat_capacity_that_carries_half_the_heat": 1.3}, "frequency_below_which_heat_is_carried_cm-1": {"50%": 62, "90%": 471}, "percent_of_heat_by_frequency_cm-1": {"0 to 100": 64, "100 to 200": 19, "200 to 300": 3, "300 to 400": 2, "400 to 500": 3, "500 to 600": 7, "over 600": 2}, "percent_of_heat_by_branch": {"1": 15, "2": 23, "3": 20, "4": 2, "5": 3, "6": 1, "7 to 60": 36}, "modes_that_carry_the_most_heat": [{"branch": 3, "at": "q = (1/9, 0, −1/5)", "equivalent_wavevectors": 2, "frequency_cm-1": 48, "speed_km_per_s": 6.0, "lifetime_ps": 18, "percent_of_heat": 5.7}, {"branch": 3, "at": "q = (1/9, 0, 0)", "equivalent_wavevectors": 2, "frequency_cm-1": 51, "speed_km_per_s": 6.0, "lifetime_ps": 13, "percent_of_heat": 4.2}, {"branch": 3, "at": "q = (0, 1/9, 0)", "equivalent_wavevectors": 2, "frequency_cm-1": 38, "speed_km_per_s": 5.4, "lifetime_ps": 13, "percent_of_heat": 2.9}, {"branch": 2, "at": "q = (0, 1/9, 0)", "equivalent_wavevectors": 2, "frequency_cm-1": 22, "speed_km_per_s": 3.2, "lifetime_ps": 28, "percent_of_heat": 2.2}, {"branch": 2, "at": "q = (0, 0, 1/5)", "equivalent_wavevectors": 2, "frequency_cm-1": 27, "speed_km_per_s": 3.1, "lifetime_ps": 22, "percent_of_heat": 1.9}, {"branch": 3, "at": "q = (0, 0, 1/5)", "equivalent_wavevectors": 2, "frequency_cm-1": 48, "speed_km_per_s": 5.3, "lifetime_ps": 6.6, "percent_of_heat": 1.6}, {"branch": 2, "at": "q = (1/9, 1/9, 0)", "equivalent_wavevectors": 4, "frequency_cm-1": 33, "speed_km_per_s": 3.1, "lifetime_ps": 12, "percent_of_heat": 1.6}, {"branch": 3, "at": "q = (1/9, 1/9, −1/5)", "equivalent_wavevectors": 4, "frequency_cm-1": 57, "speed_km_per_s": 5.1, "lifetime_ps": 3.7, "percent_of_heat": 1.4}], "heat_capacity_weighted_anharmonic_linewidth_percent_of_frequency": 4.2, "cubic_forces_at_classical_thermal_displacements_percent_of_harmonic": 18, "four_phonon_percent_of_heat_carrying_phonons_scattering": 11, "tunnelling_percent_of_conductivity": 23}, "structure": {"cell": {"a": 5.596, "b": 5.562, "c": 9.65, "beta": 125.36}, "sites": [["Sr", "4e", 0.2528, 0.0212, 0.7498], ["Zn", "2a", 0, 0, 0], ["Rh", "2d", 0.5, 0, 0.5], ["O", "4e", 0.2047, 0.0048, 0.2582], ["O", "4e", 0.2622, 0.7168, 0.0281], ["O", "4e", 0.3124, 0.2314, 0.0275]], "relaxed_in": "r²SCAN", "starting_structure": "a calculated one from the Alexandria database"}, "ground_state": {"method": "r²SCAN", "program": "dft", "energy_above_hull_meV_per_atom": 0, "magnetic_order": "antiferromagnetic"}, "notes_on_the_results": {"notes": ["The force constants were fitted to the forces in 36 randomly displaced supercells, without the long-range forces of Born charges, which couldn't be calculated.", "The isotopes' scattering is by Tamura's formula, with each atom's density of modes from our own sum over 16,666 wavevectors, in place of phono3py's widths.", "The direction of the lowest principal value lies 9° from the normal to a and b.", "The forces are those of the antiferromagnetic state that was calculated, at 0 K. Its spins then have less symmetry than the crystal, so the fit averages the force constants over their domains, and misses the harmonic forces by 2.7%. Heat that the spins carry is left out, and so is their scattering of phonons. That scattering would lower the lattice's part, above all where the spins are disordered. In our test at 300 K, MnF₂, MnO and MnTe, and NiO and Fe₂O₃ with a U, came out at 0.7 to 1.4 times their measured conductivities, but Cr₂O₃ at 3.4 times.", "The conductivity would be 10% higher without four-phonon scattering, and unchanged in the relaxation-time approximation.", "Our own correction for the longest sound waves, which phono3py's mesh samples poorly, gives 11% of the conductivity.", "The grains' walls are taken to scatter every phonon. The conductivity in grains includes 0.53 W/(m K) of tunnelling, which was calculated again with the walls' scattering added to the modes' widths. The values by axis within one grain include tunnelling.", "Tunnelling isn't calculated again for the mean values without four-phonon scattering and with one isotope of each element, but is held at 0.53 W/(m K).", "By the fitted force constants, the lowest optical mode at Γ is 80 cm⁻¹, moving the atoms mostly along b, with 74% of its kinetic energy on Sr and 26% on O (13% on O3 and 13% on O2); and the lowest mode of the waves that double the cell, at q = (0, 0, 1/2), is 53 cm⁻¹, moving the atoms mostly along b, with 51% of its kinetic energy on Sr, 24% on O (11% on O3 and 10% on O2), 14% on Rh and 11% on Zn. A mode can be low because its atoms are heavy, so these shares needn't show which atom is held most loosely.", "At 300 K its phonons are strongly damped. Heat then also shifts their frequencies, which is left out, and can change the value by a third or more.", "A separate calculation of its harmonic spectrum, by frozen waves, found no imaginary mode at its own wavevectors.", "The remaining notes are on the crystal's structure and ground state.", "Without a U, the gap in r²SCAN of a compound with moments on an open d shell can be several times too narrow.", "The ground state leaves out spin–orbit coupling, which is strong on Rh, and can change or remove the moments, and with them the order and any gap."]}, "run_times": {"this_property": ["Drawing of randomly displaced supercells: 3 s on 4 vCPUs (AMD EPYC).", "r²SCAN single point, 40 runs (spin-polarised): from 2.3 min (120 atoms, 18 k-points) to 8.5 min (200 atoms, 18 k-points) on 16 vCPUs (AMD EPYC), summing to 3.3 h.", "PBEsol+U single point, 8 runs (40 atoms, spin-polarised): from 13 s (16 k-points) to 84 s (128 k-points) on 16 vCPUs (AMD EPYC), summing to 3.8 min.", "PBEsol+U search for the lowest filling of the orbitals (40 atoms, 8 k-points, spin-polarised, light settings): 96 s on 4 vCPUs (AMD EPYC).", "PBEsol+U relaxation (40 atoms, 36 k-points, spin-polarised, 5 steps): 53 s on 16 vCPUs (AMD EPYC).", "PBEsol+U single point with band energies, 2 runs (40 atoms, 90 k-points, spin-polarised): 58 s (bands at 31 k-points) and 2.0 min (bands at 175 k-points) on 16 vCPUs (AMD EPYC).", "phono3py and FourPhonon, phonon Boltzmann transport with three-phonon scattering and randomly sampled four-phonon processes, after a fit of force constants to given forces (20 atoms, 405 three-phonon q-points): 6.3 min on 16 vCPUs (AMD EPYC).", "Together these used 56 vCPU-hours."]}}